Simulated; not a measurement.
{"formula": "Ti5Ir4Ga", "space_group": "P4/mmm", "property": "plasma frequency and Fermi velocity", "method": {"name": "r²SCAN", "program": "The DFT code and BoltzTraP2 26.3.1", "known_error": "In our tests on 28 metals, its plasma frequencies missed the measured ones by 13% in the median and were mostly too high, most of all in the magnets Fe and FeSn, at 1.7 and 2.6 times the measured."}, "notes": ["BoltzTraP2 interpolated the bands from 891 irreducible k-points. The sums over the Fermi surface are at 300 K, without spin–orbit coupling. The plasma frequency is Drude's, unscreened. All electrons are taken to have one mean free path λ, which isn't calculated. Correlations that make electrons heavier are left out.", "These are the figures of the magnetic order that is given, and can change much with that order."], "caution": "The crystal's structure or ground state is in some doubt; see the notes after the results.", "structure": {"cell": {"a": 3.238, "c": 14.353}, "sites": [["Ti", "1a", 0, 0, 0], ["Ti", "2g", 0, 0, 0.1984], ["Ti", "2g", 0, 0, 0.397], ["Ir", "2h", 0.5, 0.5, 0.1005], ["Ir", "2h", 0.5, 0.5, 0.3013], ["Ga", "1d", 0.5, 0.5, 0.5]], "relaxed_in": "r²SCAN", "starting_structure": "a calculated one from the Alexandria database"}, "values": {"plasma_frequency_eV": 4.86, "rms_fermi_velocity_1e5_m_per_s": 3.7, "resistivity_times_mean_free_path_1e-16_ohm_m2": 8.39, "lowest_plasma_frequency_eV": 3.01, "highest_plasma_frequency_eV": 5.55, "resistivity_times_mean_free_path_along_best_axis_1e-16_ohm_m2": 6.52, "resistivity_times_mean_free_path_along_worst_axis_1e-16_ohm_m2": 19.8, "spin_polarisation_of_current_percent": 3}, "ground_state": {"method": "r²SCAN", "program": "dft", "energy_above_hull_meV_per_atom": 99, "magnetic_order": "ferromagnetic", "kind_of_order_is_decided_in_this_method": false}, "notes_on_the_results": {"notes": ["The plasma frequency is 5.55 eV in the ab plane and 3.01 along c, with a root mean square of 4.86.", "The resistivity times λ is 6.52 × 10⁻¹⁶ Ω m² in the ab plane and 19.8 along c, with a harmonic mean of 8.39.", "The mean plasma frequency is 3.48 eV for the majority spin and 3.39 eV for the minority spin, which add in squares. In these sums the two spins have 0.47 and 0.52 states per eV and atom, with root-mean-square velocities of 3.85 and 3.57 × 10⁵ m/s. With one relaxation time, the current's spin polarisation is 3%, in favour of the majority spin.", "The remaining notes are on the crystal's structure and ground state.", "The magnetic order is undecided, since the lowest states are too close to rank with confidence. DFT often gives a metal weak moments that the real one lacks, so this one's may not be real."]}, "run_times": {"this_property": ["r²SCAN single point with band energies, 8 runs (10 atoms, 576 k-points, spin-polarised): from 25 s (bands at 144 k-points) to 62 s (bands at 445 k-points) on 16 vCPUs (Intel Xeon), summing to 6.0 min.", "BoltzTraP2, band interpolation and Boltzmann transport, 4 runs (10 atoms, 18 bands): from 6 s (63 irreducible k-points) to 12 s (891 irreducible k-points) on 4 vCPUs (Intel Xeon), summing to 33 s.", "Together these used 98 vCPU-minutes."]}}